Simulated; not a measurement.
{"step": "Ta(NH2)I2* → Ta(HI)(NH)I*", "face": "ε-TaN(10-11)", "about": "Part of a network of reactions for the thermal atomic layer deposition of TaN on itself. The slab was cut from the crystal at rev-vdW-DF2's lattice (a = 5.210, c = 2.913 Å), and is 9.2 Å thick, with its lowest 58% of atoms held and N outermost. In rev-vdW-DF2 it had the lowest surface energy of 12 endings with the film's own formula, of 4 low-index faces that aren't polar, each in its smallest cell. In rev-vdW-DF2's tests of this slab with Cl, CO and an adatom, a finer k-mesh than the energies' moved an energy of adsorption by up to 0.02 eV (0.7%), a wider cell (where the site was the same) by 0.006 eV (0.3%), and more held layers by 0.03 eV (1.1%), where the percentages are of those energies' mean size. Vibrations are taken on a rigid slab, so by the reduced mass the stretch of a bond to one of its N, other than H's, can be a quarter or more too low. The film is taken to be this form of the crystal, though it may grow in another, or be amorphous.", "method": "Plane-wave PAW DFT in our DFT code. rev-vdW-DF2 made the structures and vibrations, from starts that learned potentials proposed, and r²SCAN+rVV10, optB88-vdW and RPBE are single points on those structures. optB88-vdW is close kin to rev-vdW-DF2, so their agreement shows little, and RPBE has no dispersion, so it binds large fragments too weakly. A star marks what is adsorbed. Each fragment is alone in its cell on a clean face, where a film that grows is crowded and rough. Energies are electronic, with no zero-point energy unless they say so. The slab is Ta48N48, with its lowest 56 atoms held, in a cell of 1.12 nm² by 25 Å, with a dipole correction. Its k-mesh is 2×2 shifted for structures and 3×3 shifted for energies, which are extrapolated from a Gaussian smearing of 0.2 eV. Each energy had a search for lower electronic states. rev-vdW-DF2's also tested for a magnet, and the other methods have spin only where it found one. Reactants and products are each at their lowest found, and apart, from runs that aren't among those timed here.", "search": "The learned potential PET-MAD began 36 scans and 80 guesses with the bonds half made, and refined the lowest.", "known_errors": ["Against 9 binding energies of H, O and small molecules on Ru, Rh and Ir, derived from measurements, the mean absolute error was 0.33 eV (29% of the mean size) in rev-vdW-DF2, 0.49 (43%) in r²SCAN+rVV10, 0.33 (29%) in optB88-vdW and 0.29 (25%) in RPBE. In rev-vdW-DF2, all of them were too strong. RPBE's error is mostly that of NH₃ and two alkanes, which it binds too weakly or not at all. In rev-vdW-DF2, 7 differences between them of over 0.2 eV (0.61 on average) were 25% off, and 100% had the right sign. So rev-vdW-DF2 missed our pass mark (0.2 eV and 25%, with differences under 50% off and 85% right in sign). Trends between faces are barely tested. No measured case had a halogen, a precursor or a large ligand, or was on Mo or a compound.", "In all 26 whole reactions that were checked against tabulated enthalpies (of metal halides, carbonyls and RuO₄), all four methods put the way from the gaseous precursor to the film too far uphill, by a mean 1.6 to 1.9 eV a molecule (47% to 57% of the mean size). Their spread doesn't show this error, and how it's shared among the steps is unknown.", "A random 162 steps were searched again on PET-MAD alone, about three times as hard and from another seed. In rev-vdW-DF2 its top was over 0.1 eV lower (about 14% of a typical barrier) in 24, and that much higher in 11. Only 10 of the lower ones were converged saddles that lead to the products, and those were at most 0.5 eV lower.", "As a test of the program alone, VASP made r²SCAN+rVV10 single points on the same structures for 1099 steps of smaller fragments without spin. Its barriers differed from our DFT code's by a mean 0.004 eV (0.6% of their mean size), and by at most 0.03."], "outcome": "Its barrier is unknown, which doesn't show that the step is slow. The search with the potential found no path from these reactants to these products.", "reaction_energy_eV": {"rev-vdW-DF2": 1.25, "r²SCAN+rVV10": 1.27, "optB88-vdW": 1.27, "RPBE": 1.27, "range": "0.02 eV, 2% of their mean size (0.02 eV without RPBE)", "signs": "agree"}, "run_times": ["a search for a fragment's poses with the learned potential PET-MAD (102 atoms): 598 s on 16 vCPUs (AMD EPYC).", "a search for a step's saddles with the learned potential PET-MAD (102 atoms): 2,798 s on 16 vCPUs (AMD EPYC)."]}